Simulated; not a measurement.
{"title": "A matched pair for the selective deposition of Ru: Ru(cymene)(chd), with no inhibitor, on oxidised W and on SiO₂", "precursor": "Ru(cymene)(chd) [(1,3-cyclohexadiene)(p-cymene)ruthenium]", "co-reactant": "H₂ [hydrogen]", "series": ["Selective deposition: Ru(cymene)(chd) [(1,3-cyclohexadiene)(p-cymene)ruthenium], with no inhibitor, on two surfaces. The first is each member in turn, and the second is amorphous SiO₂ with 4.1 OH per nm²", "Selective deposition: each precursor, with no inhibitor, on two surfaces. The first is amorphous WO₃ with 4.1 OH per nm² (a model of tungsten's native oxide), and the second is amorphous SiO₂ with 4.1 OH per nm²"], "method": "Plane-wave PAW DFT, on periodic slabs. Learned potentials quenched any glass and proposed the poses and paths, and r²SCAN+rVV10 refined the lowest, so it gives the structures, bond lengths and charges. The other functionals' energies are single points on those structures, with hybrids only where the slab has a gap. A lower pose or path may exist, and only a few sorts of first reaction were searched.", "known_errors": "Such calculations failed our test of whether they predict a measured selectivity. A kinetic rule, which we fixed beforehand, turned their energies into a call of growth on one surface, on the other, or with no selectivity. It was right for 22 of 50 published cases (44%), where always saying “no selectivity” is right for 25. Of the 25 selective cases it got 6 and had 3 backwards, and it called 9 of the other 25 selective. Where all the functionals agreed it was right for 19 of 38. On 24 further cases it got 11, as does that same guess. This tests the slabs, the energies and that rule together, and says nothing of any one energy's accuracy. The simpler comparisons of rates that are given here weren't tested themselves, and neither they nor the methods' agreement should be read as a forecast of whether or where a film grows. Each surface is one small, ideal patch, which is taken to stay as it is. A rate is that of the most reactive site that was found, however scarce, so a face with few such sites can seem as reactive as one with many. Steps, grain boundaries, dirt, later reactions, the precursor's decomposition in the gas and the growth of nuclei are left out, so a ratio of first steps' rates isn't a film's selectivity. This method's transition states missed our check against measurements: r²SCAN+rVV10 put 18 of 19, mostly of small molecules on silicon and metals, lower against the gas than experiments do, and was off by 0.38 eV on average (76% of their mean size, or 3.7 decades in a rate at 250 °C), and rev-vdW-DF2 by 0.30 eV (59%). A second check judged r²SCAN+rVV10's mean errors by pass marks that we fixed beforehand. Its measurements are mostly of small molecules, and its desorptions mostly of weakly bound ones, near 200 K. The 55 free-energy barriers to desorption from metals were 22% off, mostly too high, which passes, but is no better than guessing one value for all (rev-vdW-DF2 was 30% off, mostly too low, and misses). Without Au and Ag r²SCAN+rVV10's error is 32%, which would miss. The 31 on bare oxides and graphite were 18% off, which passes (rev-vdW-DF2 was 29% off, and misses). The 20 prefactors of desorption were 1.5 decades off, mostly too high, which only just passes, but is no better than guessing one value for all. The 16 free-energy barriers to a first reaction on metals were 26% off, mostly too low, which misses (rev-vdW-DF2 was 26% off, mostly too low, and misses). The 14 free-energy barriers to a layer's decomposition on metals were 51% off, mostly too high, which misses, and is no better than guessing one value for all (rev-vdW-DF2 was 50% off, and misses). The worst was four times too high, in a perfect layer that left its fragments no free site, and 3 more layers gave no value. The 10 chances that a precursor reacts at a collision were 4.2 decades off, too high in 8, which misses, and is no better than guessing one value for all (rev-vdW-DF2 was 4.0 decades off, too high in 8, and misses). About half of those references are our estimates from the dose that saturates a face, whereas the calculation is for its best site. The 12 chances that H₂ or CH₄ reacts at a collision with a metal were 1.6 decades off, too high in 12, which passes (rev-vdW-DF2 was 1.0 decades off, too high in 10, and passes). The 43 full layers' densities were 27% off, which misses. On metals the outcome was right for 42 of 43 molecules that react on heating, and 18 of 27 that leave whole, which misses. Another 5 of its slowest cases hadn't ended. No rate was checked for a precursor of Mo, Ru or Hf, on a native oxide, or for any precursor on a layer. The SiO₂ slab isn't in its lowest form. The values here count from the slab as it was prepared, unless they say otherwise.", "definitions": "Energies are electronic ones, in eV, with no zero-point term. A binding energy, a top and a reaction energy count from the surface and the molecule apart, and are negative where they lie lower. A reaction's top is its highest saddle, or what stands in for one, and its products may lie higher still. Its barrier is that top above the whole molecule's bound state, as it's given. No barrier was searched between that state and the gas or a path's start, so the desorption barrier is taken as the binding's size. A reaction's values are those of the site where its path was followed, and its product may lie lower at another. A table of the fastest reaction's rates takes each method's own fastest at each temperature. A star marks what is bound to the surface, and ·H a molecule or ligand that has taken up a hydrogen.", "rates": {"about": "Rates are by transition-state theory, from each named method's energies on r²SCAN+rVV10's structures, with a value for each temperature. The spread is the range of the methods' logarithms. rev-vdW-DF2 and optB88-vdW are close kin, so their agreement shows little. Gases are ideal, with their translation, rigid rotation, symmetry number and spin. Calculated vibrations are r²SCAN+rVV10's harmonic ones, of the whole molecule and of the surface's light atoms that it engages. A small imaginary one counts as real, and any under 50 cm⁻¹ is raised to that. Estimated vibrations come from a rule of ours, which turns a gas's rigid motions into soft vibrations and is fitted to calculated ones, so their prefactors are only typical ones. On 919 calculated states, most of them outside that fit, it misses the free energy's thermal part by 12% on average (about 13-fold in a rate at 280 °C), and by far more with bulky ligands, so it's shifted to match a like calculated state where there is one. Where H₂ meets a precursor's fragment, the estimate for a top or an added product is instead the median of the like calculated ones, which misses those by 7% on average. Every site is taken to cover 0.2 nm², to match the calculated one, to ignore its neighbours and to trap each molecule that strikes it while it's empty. Desorption follows from that by detailed balance. “At once” marks a constant over kT/h, about 10¹³ s⁻¹, where this theory fails and no spread is given. A reaction's rate is how fast an unreacted site is converted for good, if that were its only reaction. A product can fall back until its by-product leaves, or until a further step uses it up, which is assumed to take a second. Only the time that a site spends unreacted is counted, so a rate can exceed that step's. The rate includes the wait for a molecule, so it can't exceed the collisions, and methods that all reach that limit may still differ on the barrier. Tunnelling, other conformers and a weakly bound molecule's free gliding are left out, so the spread isn't the whole error. These are single steps on an ideal face, and not rates of growth.", "celsius": [150, 250, 350], "pressures_Pa": {"co-reactant": 100}}, "surfaces": {"oxidised W": {"is": "amorphous WO₃ with 4.1 OH per nm² (a model of tungsten's native oxide)", "note": "This is one patch of 1.5 nm² of one glass, whose sites differ from each other and from other patches'. All of its W is W(VI), where a real native oxide has lower oxides and the metal beneath it, which can take or give electrons.", "slab's_band_edges_from_the_vacuum_eV": {"r²SCAN+rVV10": {"highest_filled": -8.19, "lowest_empty": -5.36}, "HSE06-D3(BJ)": {"highest_filled": -8.97, "lowest_empty": -5.14}}}, "SiO₂": {"is": "amorphous SiO₂ with 4.1 OH per nm²", "note": "This is one patch of 1.5 nm² of one glass, whose sites differ from each other and from other patches'. It has strained small rings, and hollows about 5 Å deep.", "slab's_band_edges_from_the_vacuum_eV": {"r²SCAN+rVV10": {"highest_filled": -8.15, "lowest_empty": -1.93}, "HSE06-D3(BJ)": {"highest_filled": -9.09, "lowest_empty": -1.75}}}}, "precursor_on_the_clean_surfaces": {"SiO₂": {"cell": "1.45 nm², 101 atoms before the gas, 1×1 k-points and 540 eV", "whole_molecule": {"held_by": "no bond or hydrogen bond, going by distances", "shortest_distances_Å": {"its Ru to the face's H": 2.72}, "its_most_stretched_bond": "Ru–C, by 3%", "bader_charge_of_the_bound_molecule_e": 0.1, "binding_energy_eV": {"r²SCAN+rVV10": -1.28, "rev-vdW-DF2": -1.12, "optB88-vdW": -1.56, "HSE06-D3(BJ)": -1.37, "ωB97M-V": -1.41, "spread": "0.44 eV (34%)"}, "vibrations": "calculated", "desorption": {"log10_prefactor_per_second_at_250_C": 19.0, "log10_rate_constant_per_second": {"r²SCAN+rVV10": [5.4, 9.8], "rev-vdW-DF2": [7.2, 9.5, 11.0], "optB88-vdW": [2.0, 5.2, 7.4], "HSE06-D3(BJ)": [4.3, 7.1, 9.0], "ωB97M-V": [3.8, 6.8, 8.7]}}}, "fastest_reaction_by_r²SCAN+rVV10_at_250_C": {"equation": "O–H* + Ru(cymene)(chd) → O–Ru(cymene)(chd·H)*", "doubts": ["Some of these results are doubtful; see the notes after them."], "sort": "addition of the face's O–H to its chd ligand and its Ru", "lengths_at_its_top_Å": {"O–H, parting": 2.16, "H–C, forming": 1.1, "Ru–O, forming": 3.05}, "bader_charge_of_the_gas's_atoms_at_its_end_e": 0.79, "barrier_eV": {"r²SCAN+rVV10": 0.64, "rev-vdW-DF2": 0.65, "optB88-vdW": 0.58, "HSE06-D3(BJ)": 0.71, "ωB97M-V": 0.65, "spread": "0.13 eV (20%)"}, "reaction_energy_eV": {"r²SCAN+rVV10": -1.26, "rev-vdW-DF2": -1.03, "optB88-vdW": -1.51, "HSE06-D3(BJ)": -1.16, "ωB97M-V": -1.32, "spread": "0.48 eV (38%)"}, "vibrations": "calculated", "log10_prefactor_per_second_at_250_C": 12.0, "notes_on_the_results": {"doubts": ["By r²SCAN+rVV10 at 250 °C its product mostly falls back, so its rate rests on the assumed further step, and would be higher if that is quicker.", "Its saddle is very loose, or another motion's."]}}, "other_reactions": [{"equation": "O–H* + Ru(cymene)(chd) → O–Ru(chd)(cymene·H)*", "doubts": ["Some of these results are doubtful; see the notes after them."], "r²SCAN+rVV10": {"reaction_energy_eV": -0.98}, "notes_on_the_results": {"doubts": ["At 250 °C its product mostly falls back.", "A path with a saddle 0.20 eV lower was passed over, for its poorer product or its other stages.", "Its reaction energy is that of a lower form of the product, to which no way was calculated."]}}, {"equation": "Ru(cymene)(chd) → Ru(cymene)* + chd, with further changes of bonds", "doubts": ["Some of these results are doubtful; see the notes after them."], "notes_on_the_results": {"doubts": ["Its saddle is very loose, or another motion's.", "Bonds other than its own changed too, and the energies include that."]}}]}}, "co_reactant_on_the_clean_surface": {"oxidised W": {"cell": "1.46 nm², 105 atoms before the gas, 1×1 k-points and 540 eV", "doubts": ["Some of these results are doubtful; see the notes after them."], "whole_molecule": {"held_by": "no bond or hydrogen bond, going by distances", "shortest_distances_Å": {"its H to the face's H": 2.03}, "bader_charge_of_the_bound_molecule_e": 0.01, "binding_energy_eV": {"r²SCAN+rVV10": -0.1, "rev-vdW-DF2": -0.09, "optB88-vdW": -0.11, "HSE06-D3(BJ)": -0.12, "ωB97M-V": -0.1, "spread": "0.03 eV (30%)"}, "vibrations": "calculated", "desorption": {"log10_rate_constant_per_second": {"r²SCAN+rVV10": ["at once", "at once", "at once"], "rev-vdW-DF2": ["at once", "at once", "at once"], "optB88-vdW": ["at once", "at once", "at once"], "HSE06-D3(BJ)": [12.9, 13.0, 13.0], "ωB97M-V": ["at once", "at once", "at once"]}}}, "fastest_reaction_by_r²SCAN+rVV10_at_250_C": {"equation": "OH* + H₂ → H* + H₂O", "doubts": ["Some of these results are doubtful; see the notes after them."], "sort": "condensation of its H–H with the face's O–H group", "lengths_at_its_top_Å": {"H–H, parting": 0.91, "H–O, forming": 1.34, "W–H, forming": 1.92}, "barrier_eV": {"rev-vdW-DF2": 1.65, "optB88-vdW": 1.72, "HSE06-D3(BJ)": 1.66, "ωB97M-V": 1.85}, "top_eV": {"rev-vdW-DF2": 1.56, "optB88-vdW": 1.61, "HSE06-D3(BJ)": 1.53, "ωB97M-V": 1.75}, "reaction_energy_with_the_by_product_in_the_gas_eV": {"r²SCAN+rVV10": 1.24, "rev-vdW-DF2": 1.17, "optB88-vdW": 1.23, "HSE06-D3(BJ)": 0.98, "ωB97M-V": 1.02, "spread": "0.26 eV (21%)"}, "vibrations": "calculated and estimated", "notes_on_the_results": {"doubts": ["A constrained structure stands in for its transition state, so its rate is rough."]}}, "other_reactions": [{"equation": "H₂ → H* + H*", "r²SCAN+rVV10": {"top_eV": 1.65, "reaction_energy_eV": 0.95}, "notes_on_the_results": {"doubts": ["At 250 °C its product mostly falls back."]}}], "notes_on_the_results": {"doubts": ["D3's coefficients for W switch near these structures, by a step of about 0.12 eV for each such atom, so HSE06-D3(BJ)'s values are less sure."]}}}, "co_reactant_on_what_the_precursor_leaves_at_250_C": {"oxidised W": {"the_fragment": "It's the product of O–H* + Ru(cymene)(chd) → O–Ru(chd)(cymene·H)*. The fragment is taken as given. By r²SCAN+rVV10 at 250 °C and 10 Pa it forms at 10^-8.0 s⁻¹ for each site, and falls back at 10^-3.5 s⁻¹. That first reaction has doubts of its own. ·H₂ marks a ligand that has taken up two hydrogens. An atom that is called the face's may be the fragment's.", "cell": "1.46 nm², 144 atoms before the gas, 1×1 k-points and 540 eV", "doubts": ["Some of these results are doubtful; see the notes after them."], "whole_molecule": {"held_by": "no bond or hydrogen bond, going by distances", "shortest_distances_Å": {"its H to the face's O": 2.66}, "bader_charge_of_the_bound_molecule_e": 0.0, "binding_energy_eV": {"r²SCAN+rVV10": -0.06, "rev-vdW-DF2": -0.07, "optB88-vdW": -0.1, "HSE06-D3(BJ)": -0.09, "ωB97M-V": -0.07, "spread": "0.04 eV"}, "vibrations": "calculated", "desorption": {"log10_prefactor_per_second_at_250_C": 12.0, "log10_rate_constant_per_second": {"r²SCAN+rVV10": [12.4, 12.4, 12.3], "rev-vdW-DF2": [12.2, 12.2, 12.2], "optB88-vdW": [11.9, 12.0, 12.0], "HSE06-D3(BJ)": [12.1, 12.1, 12.1], "ωB97M-V": [12.3, 12.3, 12.2], "spread": [0.5, 0.4, 0.3]}}}, "fastest_reaction_by_r²SCAN+rVV10_at_250_C": {"equation": "Ru(chd)(cymene·H)* + H₂ → RuH(chd)* + cymene·H₂, with further changes of bonds", "sort": "transfer of its hydrogen to the fragment's cymene·H", "lengths_at_its_top_Å": {"H–H, parting": 0.76, "H–C, forming": 2.7, "Ru–H, forming": 2.44}, "barrier_eV": {"r²SCAN+rVV10": 1.08, "rev-vdW-DF2": 1.06, "optB88-vdW": 1.07, "HSE06-D3(BJ)": 1.04, "spread": "0.04 eV (4%)"}, "desorption_barrier_of_the_by_product_eV": {"r²SCAN+rVV10": 1.63, "rev-vdW-DF2": 1.48, "optB88-vdW": 1.65, "HSE06-D3(BJ)": 1.63, "spread": "0.17 eV (10%)"}, "vibrations": "calculated", "log10_prefactor_per_second_at_250_C": 11.2, "notes_on_the_results": {"doubts": ["At its path's end the fragment's metal has lost its last bond to the face, which the equation doesn't show.", "Bonds other than its own changed too, and the energies include that."]}}, "other_reactions": [{"equation": "Ru(chd)(cymene·H)* + H₂ → Ru(cymene·H)(H₂)* + chd", "doubts": ["Some of these results are doubtful; see the notes after them."], "notes_on_the_results": {"doubts": ["Its saddle is DFT's version of a proposed path's top, and wasn't joined to the reactants and the product, so a higher one may lie on the way.", "Its top has no imaginary vibration among the atoms that were moved, so it's very flat, or needs more of the face to move."]}}], "notes_on_the_results": {"doubts": ["D3's coefficients for W switch near these structures, by a step of about 0.11 eV for each such atom, so HSE06-D3(BJ)'s values are less sure."]}}}}